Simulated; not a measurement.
{"series": "Exchange of OMe in Ta(OMe)5 with a co-reactant, in the gas", "what_changes": "the co-reactant", "about": "These values are gathered from the members' own records, and the series may have further members that aren't given here. A pair of members is compared in the methods that have both. The methods disagree on it if two put it in opposite orders, each by more than any stated margin, and it's otherwise too close to tell if one is within that margin. Signs are counted likewise. A percentage is null where the mean size is within the margin. Agreement between methods doesn't show that they're right.", "quantities": [{"quantity": "the reaction's enthalpy at 298 K, in kJ/mol", "methods_and_checks": ["Single points, in Gaussian bases, on PBE0-D3(BJ) structures, with shared vibrational and spin–orbit terms. CCSD(T) is in a triple-zeta basis, with MP2's correction to quadruple zeta. A member may never have been made. The check that follows covers only the members that are marked as within it. On 30 measured exchange enthalpies (nearly all the mean, per ligand, of replacing all of a centre's halides, methyls or hydrides with HF or water), ωB97M-V is off by a mean of 5 kJ/mol (11%), and passes the marks that were set beforehand."], "members": [{"member": "H2, which leaves H on the centre and gives H–OMe", "ωB97M-V": 117.1, "PBE0-D3(BJ)": 110.7, "r²SCAN-D4": 126.5, "ωB97M(2)": 120.3, "CCSD(T)": 126.0}, {"member": "SiH4, which leaves H on the centre and gives SiH3–OMe", "ωB97M-V": 43.7, "PBE0-D3(BJ)": 45.2, "r²SCAN-D4": 50.4, "ωB97M(2)": 46.9, "CCSD(T)": 50.4}, {"member": "HF, which leaves F on the centre and gives H–OMe", "ωB97M-V": -46.4, "PBE0-D3(BJ)": -43.3, "r²SCAN-D4": -47.7, "ωB97M(2)": -42.2, "CCSD(T)": -39.7}, {"member": "NH3, which leaves NH2 on the centre and gives H–OMe", "ωB97M-V": 45.9, "PBE0-D3(BJ)": 43.1, "r²SCAN-D4": 48.9, "ωB97M(2)": 47.4, "CCSD(T)": 48.6}, {"member": "H2O, which leaves OH on the centre and gives H–OMe", "ωB97M-V": 5.9, "PBE0-D3(BJ)": 5.1, "r²SCAN-D4": 4.7, "ωB97M(2)": 7.5, "CCSD(T)": 8.9}, {"member": "H2S, which leaves SH on the centre and gives H–OMe", "ωB97M-V": 22.4, "PBE0-D3(BJ)": 11.7, "r²SCAN-D4": 19.7, "ωB97M(2)": 19.3, "CCSD(T)": 22.0}], "agreement": {"margin": 4.0, "all methods": {"on_each_member's_sign": {"agree": 6, "disagree": 0}, "on_each_pair's_order": {"agree": 14, "disagree": 0, "too_close_to_tell": 1}}, "PBE0-D3(BJ) against ωB97M-V": {"on_each_member's_sign": {"agree": 6, "disagree": 0}, "on_each_pair's_order": {"agree": 14, "disagree": 0, "too_close_to_tell": 1}, "mean_difference": -2.68, "mean_absolute_difference_as_percent_of_the_mean_size": 9.0, "mean_absolute_difference_in_changes_between_members_as_percent_of_their_mean_size": 9.9}, "r²SCAN-D4 against ωB97M-V": {"on_each_member's_sign": {"agree": 6, "disagree": 0}, "on_each_pair's_order": {"agree": 14, "disagree": 0, "too_close_to_tell": 1}, "mean_difference": 2.32, "mean_absolute_difference_as_percent_of_the_mean_size": 8.6, "mean_absolute_difference_in_changes_between_members_as_percent_of_their_mean_size": 9.3}, "ωB97M(2) against ωB97M-V": {"on_each_member's_sign": {"agree": 6, "disagree": 0}, "on_each_pair's_order": {"agree": 14, "disagree": 0, "too_close_to_tell": 1}, "mean_difference": 1.77, "mean_absolute_difference_as_percent_of_the_mean_size": 6.0, "mean_absolute_difference_in_changes_between_members_as_percent_of_their_mean_size": 4.5}, "CCSD(T) against ωB97M-V": {"on_each_member's_sign": {"agree": 6, "disagree": 0}, "on_each_pair's_order": {"agree": 14, "disagree": 0, "too_close_to_tell": 1}, "mean_difference": 4.6, "mean_absolute_difference_as_percent_of_the_mean_size": 10.1, "mean_absolute_difference_in_changes_between_members_as_percent_of_their_mean_size": 6.5}}}, {"quantity": "the saddle point's enthalpy over the separate reactants at 298 K, in kJ/mol", "methods_and_checks": ["Single points, in Gaussian bases, on PBE0-D3(BJ) structures, with shared vibrational and spin–orbit terms. CCSD(T) is in a triple-zeta basis, with MP2's correction to quadruple zeta. A member may never have been made. The check that follows covers only the members that are marked as within it. A check on 9 measured activation energies (of β-hydride elimination from alkyls of B, Al and Ga, and of the decay of SiH4, Si2H6 and GeH4) missed its marks, as only 5 gave a saddle in PBE0. With ωB97M-V added for such saddles, 9 of the same cases give one, and ωB97M-V is off by a mean of 10 kJ/mol (6.3%), and most on Si2H6, whose saddle lies under its products. Its changes between like molecules are 83% off, and too few are clear for a verdict. Any complex of the two reactants isn't calculated here. Where a Lewis acid meets a base such as NH3 or H2O, the barrier from their complex can be higher by 100 kJ/mol or more."], "members": [{"member": "H2, which leaves H on the centre and gives H–OMe", "note": "In enthalpy the saddle lies below the separate products, so parting those takes more than this barrier.", "ωB97M-V": 110.5, "PBE0-D3(BJ)": 99.1, "r²SCAN-D4": 99.9, "ωB97M(2)": 109.4, "CCSD(T)": 112.5}, {"member": "SiH4, which leaves H on the centre and gives SiH3–OMe", "note": "In enthalpy the saddle lies below the separate products, so parting those takes more than this barrier.", "ωB97M-V": 27.2, "PBE0-D3(BJ)": 23.0, "r²SCAN-D4": 25.9, "ωB97M(2)": 27.1, "CCSD(T)": 27.3}, {"member": "HF, which leaves F on the centre and gives H–OMe", "note": "The saddle lies below the separate reactants, which first bind to each other. ", "ωB97M-V": -35.3, "PBE0-D3(BJ)": -35.0, "r²SCAN-D4": -42.3, "ωB97M(2)": -35.3, "CCSD(T)": -32.8}, {"member": "NH3, which leaves NH2 on the centre and gives H–OMe", "note": "In enthalpy the saddle lies below the separate products, so parting those takes more than this barrier.", "ωB97M-V": 11.6, "PBE0-D3(BJ)": 8.1, "r²SCAN-D4": 6.1, "ωB97M(2)": 11.7, "CCSD(T)": 11.4}, {"member": "H2O, which leaves OH on the centre and gives H–OMe", "note": "The saddle lies below the separate reactants, which first bind to each other. In enthalpy the saddle lies below the separate products, so parting those takes more than this barrier.", "ωB97M-V": -20.8, "PBE0-D3(BJ)": -22.1, "r²SCAN-D4": -29.8, "ωB97M(2)": -20.6, "CCSD(T)": -20.7}, {"member": "H2S, which leaves SH on the centre and gives H–OMe", "note": "In enthalpy the saddle lies below the separate products, so parting those takes more than this barrier.", "ωB97M-V": 7.6, "PBE0-D3(BJ)": -4.2, "r²SCAN-D4": -7.1, "ωB97M(2)": 4.1, "CCSD(T)": 5.8}], "agreement": {"margin": 4.0, "all methods": {"on_each_member's_sign": {"agree": 5, "disagree": 1}, "on_each_pair's_order": {"agree": 14, "disagree": 0, "too_close_to_tell": 1}}, "PBE0-D3(BJ) against ωB97M-V": {"on_each_member's_sign": {"agree": 5, "disagree": 1}, "on_each_pair's_order": {"agree": 14, "disagree": 0, "too_close_to_tell": 1}, "mean_difference": -5.32, "mean_absolute_difference_as_percent_of_the_mean_size": 15.3, "mean_absolute_difference_in_changes_between_members_as_percent_of_their_mean_size": 10.4}, "r²SCAN-D4 against ωB97M-V": {"on_each_member's_sign": {"agree": 5, "disagree": 1}, "on_each_pair's_order": {"agree": 14, "disagree": 0, "too_close_to_tell": 1}, "mean_difference": -8.02, "mean_absolute_difference_as_percent_of_the_mean_size": 22.6, "mean_absolute_difference_in_changes_between_members_as_percent_of_their_mean_size": 9.6}, "ωB97M(2) against ωB97M-V": {"on_each_member's_sign": {"agree": 6, "disagree": 0}, "on_each_pair's_order": {"agree": 14, "disagree": 0, "too_close_to_tell": 1}, "mean_difference": -0.733, "mean_absolute_difference_as_percent_of_the_mean_size": 2.3, "mean_absolute_difference_in_changes_between_members_as_percent_of_their_mean_size": 2.5}, "CCSD(T) against ωB97M-V": {"on_each_member's_sign": {"agree": 6, "disagree": 0}, "on_each_pair's_order": {"agree": 14, "disagree": 0, "too_close_to_tell": 1}, "mean_difference": 0.45, "mean_absolute_difference_as_percent_of_the_mean_size": 3.1, "mean_absolute_difference_in_changes_between_members_as_percent_of_their_mean_size": 3.2}}}]}